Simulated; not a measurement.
{"formula": "K2Ti6O13", "space_group": "C2/m", "property": "relaxed structure and ground state", "method": {"name": "BEEF-vdW", "program": "VASP 6.6.1", "in_general": "The crystal is relaxed with density functional theory in VASP, a plane-wave PAW code, using BEEF-vdW, a nonlocal van der Waals functional that was trained on molecules, solids and surfaces, with spin. DFT starts from a learned potential's guess (PET-MAD or PET-OMat) where that lies near the starting structure, and from the starting structure too where the guess goes far. A few collinear magnetic orders are tried wherever a moment survives, and the relaxation keeps the starting symmetry unless such an order lowers it. All this is at 0 K, for perfectly ordered crystals, without zero-point energy, spin–orbit coupling or a Hubbard U. VASP gives the energies, forces and stresses, and our own optimiser moves the atoms and the cell, with the stress corrected for the finite cutoff."}, "structure": {"cell": {"a": 15.872, "b": 3.82, "c": 9.27, "beta": 100.42}, "sites": [["K", "4i", 0.4561, 0, 0.2513], ["Ti", "4i", 0.1145, 0, 0.0964], ["Ti", "4i", 0.1717, 0, 0.4385], ["Ti", "4i", 0.231, 0, 0.7778], ["O", "2a", 0, 0, 0], ["O", "4i", 0.0796, 0, 0.2893], ["O", "4i", 0.1346, 0, 0.6132], ["O", "4i", 0.1663, 0, 0.9132], ["O", "4i", 0.2399, 0, 0.2387], ["O", "4i", 0.2965, 0, 0.571], ["O", "4i", 0.3577, 0, 0.889]], "relaxed_in": "BEEF-vdW", "starting_structure": "a measured one from the Crystallography Open Database", "before_relaxation": {"space_group": "C2/m", "cell": {"a": 15.582, "b": 3.82, "c": 9.112, "beta": 99.76}, "sites": [["K", "4i", 0.454, 0, 0.2474], ["Ti", "4i", 0.1142, 0, 0.098], ["Ti", "4i", 0.1716, 0, 0.4386], ["Ti", "4i", 0.2325, 0, 0.7762], ["O", "2a", 0, 0, 0], ["O", "4i", 0.0764, 0, 0.291], ["O", "4i", 0.133, 0, 0.616], ["O", "4i", 0.1677, 0, 0.917], ["O", "4i", 0.237, 0, 0.237], ["O", "4i", 0.2964, 0, 0.572], ["O", "4i", 0.3591, 0, 0.891]]}}, "values": {"volume_Å3_per_atom": 13.16, "density_g_per_cm3": 3.44, "formation_energy_eV_per_atom": -2.947, "band_gap_eV": 2.8, "least_direct_gap_eV": 2.88, "magnetic_order": "none"}, "measured": ["Measured at an unlisted temperature: a = 15.582 Å, b = 3.820 Å, c = 9.112 Å and β = 99.76° (Cid-Dresdner and Buerger, Zeitschrift für Kristallographie 117, 411, 1962; COD 9008090). The relaxed volume is 3.4% larger. In the measured cell, the relaxed fractional coordinates put every atom within 0.06 Å of its measured place."], "notes_on_the_results": {"notes": ["Relaxed K₂Ti₆O₁₃: space group C2/m, 21 atoms in the primitive cell, 13.16 Å³ per atom, 3.44 g/cm³", "Neighbours: K has 8 O at 2.71 to 3.19 Å [3 more O at 3.41 to 3.44 Å]. Ti1 and Ti2 have 6 O at 1.82 to 2.31 Å [TiO₆ octahedron, uneven bonds, angles 78 to 109°]. Ti3 has 6 O (5 at 1.76 to 2.09 and 1 at 2.34 Å) [TiO₆ octahedron, uneven bonds, angles 76 to 106°]. O1 has 2 Ti at 1.88 Å (180° apart) and 4 K at 3.19 Å. O2 and O3 have 2 Ti at 1.82 to 1.97 Å (111 to 112° apart) and 2 K at 2.71 to 2.82 Å. O4 has 2 Ti at 1.76 and 2.02 Å (169° apart) and 2 K at 2.95 Å. O5 and O6 have 4 Ti at 1.98 to 2.34 Å. O7 has 3 Ti (2 at 1.96 and 1 at 2.09 Å). The shortest Ti–Ti distance is 3.12 Å, K–Ti 3.50 Å and K–K 3.82 Å.", "Formation energy: −2.947 eV per atom, from bcc K (space group Im-3m), hcp Ti (space group P6_3/mmc) and O₂ molecules.", "Magnetism: no moments survive from a start with parallel spins.", "Band gap (BEEF-vdW): 2.80 eV, indirect, from the zone-boundary point k = (0.5, 0.5, −0.5) to Γ. The least direct gap is 2.88 eV, at the zone-boundary point k = (0.5, 0.5, 0). Here k is in the reciprocal axes of the conventional cell."]}, "run_times": {"this_calculation": ["VASP, BEEF-vdW single point, 2 runs (21 atoms): 66 s (25 k-points, spin-polarised, light settings) and 2.0 min (80 k-points) on 32 vCPUs (Intel Xeon).", "The learned potential PET-OMat, finite-difference Hessian to precondition DFT's relaxation (21 atoms): 11 s on 4 vCPUs (Intel Xeon).", "VASP, BEEF-vdW relaxation (21 atoms, 25 k-points, 4 steps): 2.7 min on 32 vCPUs (Intel Xeon).", "VASP, BEEF-vdW single point with band energies (21 atoms, 36 k-points, bands at 124 k-points): 6.6 min on 32 vCPUs (AMD EPYC).", "Together these used 6.6 vCPU-hours."]}}